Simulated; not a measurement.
{"formula": "Fr2NaScI6", "space_group": "Fm-3m", "property": "spin–orbit splittings at the band edges", "method": {"name": "r²SCAN with spin–orbit coupling", "program": "dft", "known_error": "In our tests on 11 semiconductors with no atom heavier than tellurium, r²SCAN's split-off energies were typically 5% under the measured ones (in Carrier and Wei, arXiv:cond-mat/0403409), while its gaps are usually too narrow, and its spin splittings have had only one test against measurement (Sakano et al., arXiv:1205.3005)."}, "notes": ["The bands, and so the gap, were made self-consistent with spin–orbit coupling, with no atom moved.", "The crystal has an inversion, which with time reversal keeps every level twofold, so no band's spins are split.", "The remaining notes are on the crystal's structure and ground state.", "Nearly all the compounds of Fr from which the hull is built are copies of like elements' compounds, so a missing competing phase is likelier than usual.", "The gap of a halide in r²SCAN+rVV10 is typically 25 to 35% too narrow, by our tests.", "With spin–orbit coupling a gap in r²SCAN+rVV10 is usually too narrow, so it needn't be nearer the real one than the gap without."], "structure": {"cell": {"a": 11.915}, "sites": [["Fr", "8c", 0.25, 0.25, 0.25], ["Na", "4a", 0, 0, 0], ["Sc", "4b", 0.5, 0.5, 0.5], ["I", "24e", 0.2588, 0, 0]], "relaxed_in": "r²SCAN+rVV10", "starting_structure": "a guess, made by putting other elements into another crystal's structure, with its cell estimated from like compounds, by learned potentials and a fit to DFT's volumes"}, "values": {"r²SCAN_gap_without_the_coupling_eV": 2.57, "r²SCAN_gap_with_the_coupling_eV": 2.39, "valence_top_at": "Γ", "conduction_bottom_at": "X", "valence_spin_splitting_meV": 0, "valence_spin_splitting_coefficient_α_eV_Å": 0, "conduction_spin_splitting_meV": 0, "conduction_spin_splitting_coefficient_α_eV_Å": 0}, "ground_state": {"method": "r²SCAN+rVV10", "program": "dft", "energy_above_hull_meV_per_atom": 9, "magnetic_order": "none"}, "notes_on_the_results": {"notes": ["Without the coupling, the valence edge at Γ is a threefold level. With it, the second pair of levels there lies under 1 meV lower than the first, and the third 108 meV lower. The closest fit to one threefold level has a split-off energy of 108 meV. That doesn't count as a value, since without the coupling another level lies only 270 meV beyond it, and may be among those pairs.", "Without the coupling, the conduction edge isn't a threefold level that lies clear of the other bands, so it gets no split-off energy."]}, "run_times": {"this_property": ["r²SCAN single point, 2 runs (10 atoms): 6 s (3×3×3 k-mesh) and 16 s (5×5×5 k-mesh) on 4 vCPUs.", "r²SCAN single point with band energies, 2 runs (10 atoms, 3×3×3 k-mesh): 18 s (bands at 11 k-points) and 25 s (bands at 22 k-points) on 4 vCPUs (Intel Xeon).", "r²SCAN+SOC single point with band energies (10 atoms, 3×3×3 k-mesh, with a search for the band edges over many further k-points): 76 s on 16 vCPUs (AMD EPYC).", "Together these used 25 vCPU-minutes."]}}